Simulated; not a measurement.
{"formula": "Na2TlNpBr6", "space_group": "R3", "property": "Bader charges", "method": {"name": "r²SCAN+U (U = 1 eV on Np), with Bader's analysis of the density", "program": "our DFT code", "known_error": "In our tests on over 100 crystals, our DFT code's and VASP's mean charges of an element differed by 0.01 e in the median, and by about 0.3 e at most, in perchlorates, where our DFT code's match a calculation with all the electrons."}, "notes": ["A Bader charge is not an oxidation state: in a salt it's usually smaller, and in an alloy it also counts how the atoms share the space.", "Our own script averages the atoms' charges, and gives any maximum of the density on a bond between two like atoms of a non-metal or metalloid to those atoms.", "The values leave out spin–orbit coupling.", "The remaining notes are on the crystal's structure and ground state.", "The ground state's moments on neptunium are the spins alone, without the orbital moments that spin–orbit coupling brings. The real moments on neptunium, and their order, may be quite different, or they may vanish.", "r²SCAN+U can choose the wrong magnetic order, or give one to a crystal that really has none."], "caution": "The crystal's structure or ground state is in some doubt; see the notes after the results.", "structure": {"cell": {"a": 7.575, "c": 20.817}, "sites": [["Na", "3a", 0, 0, 0], ["Na", "3a", 0, 0, 0.4874], ["Tl", "3a", 0, 0, 0.1985], ["Np", "3a", 0, 0, 0.6805], ["Br", "9b", -0.0044, 0.34, 0.4178], ["Br", "9b", 0.0178, 0.6108, 0.2551]], "relaxed_in": "r²SCAN+U (U = 1 eV on Np)", "starting_structure": "a calculated one from the Alexandria database"}, "values": {"mean_charges_e": {"Na": 0.88, "Tl": 0.72, "Np": 2.0, "Br": -0.75}, "mean_basin_volumes_Å3": {"Na": 10.0, "Tl": 33.8, "Np": 22.7, "Br": 43.5}}, "ground_state": {"method": "r²SCAN+U", "program": "our DFT code", "energy_above_hull_meV_per_atom": 36, "magnetic_order": "ferromagnetic", "kind_of_order_is_decided_in_this_method": false}, "notes_on_the_results": {"notes": ["The basins leave out 2% of the cell, where the density is under 0.001 electrons per bohr³.", "The remaining notes are on the crystal's structure and ground state.", "The magnetic order is undecided, since the lowest states are too close to rank with confidence. The spins lie 7.6 Å or more apart and hardly couple, so they would be paramagnetic at all but the lowest temperatures."]}, "run_times": {"this_property": ["Our DFT code, r²SCAN+U single point with Bader charges (10 atoms, 128 k-points, spin-polarised): 52 s on 16 vCPUs (Intel Xeon)."]}}